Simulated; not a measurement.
{"formula": "La2Pd2O5", "space_group": "P4_2/m", "property": "point defect", "of": {"defect": "Zr on La's site"}, "method": {"name": "DD-RSH-CAM supercell at one k-point, with the atoms held where r²SCAN left them after a search in PBEsol, and corrected for its size", "program": "VASP 6.6.1, with our DFT code for the band gap and the permittivities, and pydefect 0.10.1 for the correction", "known_error": "Seventeen donors' levels were 0.19 eV from measured ones on average, but the six deeper than 0.1 eV were 0.4 off and the worst 1.7."}, "notes": ["Charges from +2 to −1 were calculated, in a supercell of 72 atoms whose images lie 11.0 Å apart. There, at one mean-value k-point, away from Γ, VASP relaxed twelve defect structures with PBEsol, and then, with r²SCAN, the best at each charge that the defect held. A relaxation stops, often at its first step in the second functional, once it is predicted to gain under 4 meV more in the first or 8 meV in the second, and that gain is counted. One that runs out of steps may have up to 50 meV left. The size correction (after Kumagai and Oba) uses a static permittivity of 17.4 to 18.0 by axis.", "Only the nearest neighbours are listed, so longer bonds may be left out.", "The remaining notes are on the crystal's structure and ground state.", "In our tests on compounds of Rh, Ir, Pd, Pt or Au with oxygen or a halogen, the gap in r²SCAN was typically 30 to 50% narrower than HSE06's, which may itself be too wide."], "caution": "Some of these results are doubtful; see the notes after them.", "structure": {"cell": {"a": 6.711, "c": 5.625}, "sites": [["La", "4j", 0.1078, 0.2632, 0], ["Pd", "4j", 0.4052, 0.6898, 0], ["O", "2e", 0, 0, 0.25], ["O", "8k", 0.2018, 0.5944, 0.2423]], "relaxed_in": "r²SCAN", "starting_structure": "a measured one from the Crystallography Open Database"}, "values": {"host_band_gap_eV": 3.77, "stable_charges": [1, 0], "further_charges_may_be_stable": true, "transition_levels": [{"charges": "+1/0", "above_valence_band_eV": 2.66, "below_conduction_band_eV": 1.1}]}, "ground_state": {"method": "r²SCAN", "program": "our DFT code", "energy_above_hull_meV_per_atom": 0, "magnetic_order": "none"}, "notes_on_the_results": {"notes": ["VASP then ran DD-RSH-CAM on two of the defect's structures and on the perfect cell, with the atoms held. Those are the states that were stable in r²SCAN or might become so, with any other spin that lay lowest in PBEsol but that neither of the two could hold, and the hybrid hasn't tested any other charge. The valence-band top is the perfect cell's highest level, moved by r²SCAN's step from its k-point to the true top, and the gap of 3.8 eV is DD-RSH-CAM's by our DFT code. DD-RSH-CAM's share of exact exchange falls from 100% at short range to 15% at long range, which is the inverse of the crystal's electronic permittivity, and is half way between at 0.3 Å. Where a band edge is made of d levels whose shell isn't full, DD-RSH-CAM's gap can be far too wide: by 1 to 3 eV in the monoxides from MnO to NiO (Liu et al., 2020, J. Phys.: Condens. Matter 32, 015502). In our tests it is 0.7 eV too wide in TiO₂, whose shell is empty, and in LiCoO₂, whose cobalt has no moment, it is 6.5 eV where HSE06 gives 4.2.", "As the Fermi level rises through the gap, the defect's charge goes from +1 to 0. (+1/0) lies 2.66 eV above the valence-band top and 1.10 eV below the conduction-band bottom. No negative state was found to be stable in the gap (but no starting structure put a second electron into the first one's distortion).", "Counting from the valence-band top, the study from r²SCAN's energies, in HSE06's gap of 2.9 eV, has (+1/0) at 2.55 eV. That puts (+1/0) 0.32 eV below HSE06's conduction-band bottom. That study's energy at a charge of 0 isn't plain r²SCAN's, whose self-interaction tends to spread a carrier. The trapped electron's energy is taken from its orbital, as calculated in the same structure without that carrier. Not all of that study's levels are settled.", "At a charge of +1, it has 8 O at 2.04 to 2.70 Å, where La had 8 O at 2.37 to 2.68 Å. At a charge of 0, with one unpaired electron and 71% of the atoms' spin on one Pd, it has 8 O at 2.04 to 2.73 Å, where La had 8 O at 2.37 to 2.68 Å.", "At a charge of 0, DD-RSH-CAM leaves a force of 0.8 eV/Å, net of any in the perfect cell, on an atom, so that state might gain up to some tenths of an eV by relaxing. With self-interaction taken out, the study in r²SCAN traps an electron 0.32 eV from the conduction-band bottom, at a charge of 0. Methods can differ by half an eV or more on such a carrier, even on one structure.", "Where Zr has a partly filled d or f shell, its levels are less sure, since its structures and spins come from semilocal functionals, and a hybrid too can misplace such a shell. At a charge of −1 the extra electrons spread widely from each of the search's usual starting structures that settled in PBEsol, whose conduction band lies too low. So four distorted starting structures were relaxed again at a k-point where that band lies 0.09 eV higher. None gave a settled structure with those electrons localised in the gap. A DX centre isn't ruled out."]}, "run_times": {"this_property": ["Our DFT code, r²SCAN DFPT permittivity and Born charges with their ground state (18 atoms, 54 k-points, further k-points of its own for the field's response): 22 s on 16 vCPUs (AMD EPYC).", "Our DFT code, RPA@r²SCAN dielectric matrix at one q-point with its ground state (18 atoms, 2 k-points, 1,057 empty bands, 150 eV screening cutoff): 23 s on 16 vCPUs (AMD EPYC).", "Our DFT code, DD-RSH-CAM single point (18 atoms, 54 k-points): 84 s on 16 vCPUs (AMD EPYC).", "Our DFT code, DD-RSH-CAM's screened stand-in single point with band energies (18 atoms, 54 k-points, bands at 2 k-points): 2.1 min on 16 vCPUs (AMD EPYC).", "Our DFT code, r²SCAN single point (18 atoms, 36 k-points): 9 s on 4 vCPUs (AMD EPYC).", "Our DFT code, HSE06 single point with band energies (18 atoms, 54 k-points, bands at 2 k-points): 1.9 min on 16 vCPUs (AMD EPYC).", "Our DFT code, r²SCAN single point with band energies (18 atoms, 90 k-points, bands at 4 k-points): 11 s on 4 vCPUs (AMD EPYC).", "Our DFT code, r²SCAN DFPT Γ-point phonons, permittivity and Born charges with their ground state (18 atoms, 54 k-points, further k-points of its own for the field's response): 55 s on 16 vCPUs (AMD EPYC).", "pydefect, finite-size charge corrections, 19 runs: 2 to 4 s each on 4 vCPUs, summing to 46 s.", "Its runs, timed or not, include those on the perfect crystal, and the semilocal search for the defect's structures."]}}